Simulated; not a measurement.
{"formula": "Cs2CdGe3Se8", "space_group": "P2_12_12_1", "property": "relaxed structure and ground state", "method": {"name": "PBE", "program": "VASP 6.6.1", "in_general": "The crystal is relaxed with density functional theory in VASP, a plane-wave PAW code, using PBE, a GGA functional, with spin. DFT starts from a learned potential's guess (PET-MAD or PET-OMat) where that lies near the starting structure, and from the starting structure too where the guess goes far. A few collinear magnetic orders are tried wherever a moment survives, and the relaxation keeps the starting symmetry unless such an order lowers it. All this is at 0 K, for perfectly ordered crystals, without zero-point energy, spin–orbit coupling, a Hubbard U or long-range dispersion forces. VASP gives the energies, forces and stresses, and our own optimiser moves the atoms and the cell, with the stress corrected for the finite cutoff."}, "structure": {"cell": {"a": 7.891, "b": 13.866, "c": 18.115}, "sites": [["Cs", "4a", 0.2194, 0.2109, 0.3479], ["Cs", "4a", 0.2442, 0.1252, 0.9451], ["Cd", "4a", 0.0182, -0.0041, 0.6503], ["Ge", "4a", 0.0203, 0.5315, 0.3469], ["Ge", "4a", 0.2304, 0.5508, 0.6795], ["Ge", "4a", 0.2418, 0.549, 0.0205], ["Se", "4a", -0.0008, 0.9239, 0.2604], ["Se", "4a", 0.0032, 0.4188, 0.4513], ["Se", "4a", 0.0054, 0.1199, 0.7638], ["Se", "4a", 0.0109, 0.1087, 0.5289], ["Se", "4a", 0.2065, 0.3831, 0.6417], ["Se", "4a", 0.2234, 0.1296, 0.151], ["Se", "4a", 0.2333, 0.38, 0.0568], ["Se", "4a", 0.2387, 0.3701, 0.8451]], "relaxed_in": "PBE", "starting_structure": "a measured one from the Crystallography Open Database", "before_relaxation": {"space_group": "P2_12_12_1", "cell": {"a": 7.705, "b": 12.682, "c": 17.821}, "sites": [["Cs", "4a", 0.2319, 0.1877, 0.3469], ["Cs", "4a", 0.2455, 0.1227, 0.9483], ["Cd", "4a", 0.0206, 0.0009, 0.6529], ["Ge", "4a", 0.0205, 0.527, 0.3455], ["Ge", "4a", 0.2355, 0.5508, 0.6759], ["Ge", "4a", 0.2397, 0.5618, 0.0166], ["Se", "4a", 0.002, 0.9136, 0.2626], ["Se", "4a", 0.0029, 0.4026, 0.4477], ["Se", "4a", 0.0079, 0.1244, 0.7716], ["Se", "4a", 0.0149, 0.1254, 0.5337], ["Se", "4a", 0.2187, 0.3691, 0.6398], ["Se", "4a", 0.2219, 0.1349, 0.1502], ["Se", "4a", 0.2316, 0.3803, 0.0514], ["Se", "4a", 0.2381, 0.3667, 0.8421]]}}, "values": {"volume_Å3_per_atom": 35.4, "density_g_per_cm3": 4.11, "formation_energy_eV_per_atom": -0.649, "band_gap_eV": 1.54, "least_direct_gap_eV": 1.54, "magnetic_order": "none"}, "measured": ["Measured at an unlisted temperature: a = 7.705 Å, b = 12.682 Å and c = 17.821 Å (Morris et al., Chemistry of Materials, 2013; COD 4001810). The relaxed volume is 13.8% larger. In the measured cell, the relaxed fractional coordinates put the farthest atom 0.31 Å from its measured place. One Cs atom's nearest Cs in the measured crystal lies at 4.33 Å, and in the relaxed one those two lie 4.99 Å apart. Either the calculation or the measurement may be at fault, since published coordinates are often much less sure than the cell."], "notes_on_the_results": {"notes": ["Relaxed Cs₂CdGe₃Se₈: space group P2_12_12_1, 56 atoms in the primitive cell, 35.40 Å³ per atom, 4.11 g/cm³", "Neighbours: Cs1 has 8 Se at 3.74 to 4.26 Å [2 more Se at 4.62 to 4.63 Å]. Cs2 has 9 Se at 3.73 to 4.07 Å. Cd has 4 Se (3 at 2.68 and 1 at 2.70 Å) [CdSe₄ tetrahedron, angles 99 to 116°]. Ge1, Ge2 and Ge3 have 4 Se at 2.33 to 2.46 Å [GeSe₄ tetrahedron, angles 97 to 117°]. Se1, Se2 and Se5 have 2 Ge at 2.41 to 2.46 Å (83 to 104° apart) and 2 Cs at 3.84 to 4.26 Å. Se3 and Se6 have 1 Ge at 2.33 to 2.36 Å, 1 Cd at 2.68 Å (Ge–Se–Cd 96 to 104°) and 2 Cs at 3.73 to 3.83 Å. Se4 has 1 Ge at 2.34 Å, 1 Cd at 2.70 Å (Ge–Se–Cd 97°) and 3 Cs (1 at 3.93 and 2 at 4.07 Å). Se7 has 2 Ge at 2.43 and 2.44 Å (82° apart) and 3 Cs (1 at 3.86, 1 at 4.03 and 1 at 4.07 Å). Se8 has 1 Ge at 2.34 Å, 1 Cd at 2.68 Å (Ge–Se–Cd 104°) and 1 Cs at 3.85 Å. The shortest Ge–Ge distance is 3.20 Å and Cd–Ge 3.73 Å.", "Formation energy: −0.649 eV per atom, from bcc Cs (space group Im-3m), hcp Cd (space group P6_3/mmc), Ge (space group Fd-3m) and trigonal Se (space group P3_121).", "Magnetism: no moments survive from a start with parallel spins.", "Band gap (PBE): 1.54 eV, direct, at Γ."]}, "run_times": {"this_calculation": ["The learned potential PET-MAD, first guess at the structure, which DFT may not use (56 atoms): 22 s on 4 vCPUs (AMD EPYC).", "VASP, PBE single point (56 atoms, 4 k-points, spin-polarised, light settings): 11 min on 32 vCPUs (AMD EPYC).", "The learned potential PET-OMat, finite-difference Hessian to precondition DFT's relaxation, 3 runs (56 atoms): 17 to 22 s each on 4 vCPUs (AMD EPYC), summing to 61 s.", "VASP, PBE relaxation, 3 runs (56 atoms): from 21 min (4 k-points, 3 steps) to 55 min (12 k-points, 4 steps) on 32 vCPUs (AMD EPYC), summing to 2.0 h.", "VASP, PBE single point with band energies (56 atoms, 6 k-points, bands at 41 k-points): 60 min on 32 vCPUs (AMD EPYC).", "Together these used 101 vCPU-hours."]}}